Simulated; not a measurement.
{"formula": "Ca3LaIr", "space_group": "C2/m", "property": "optical response and colour of a metal", "method": {"name": "r²SCAN", "program": "dft", "known_error": "In our tests on 21 metals, its reflectance near 633 nm missed the measured one by 4 percentage points in the median, but by 19 to 28 in copper, TiN and AuAl₂, and in an earlier test by 38 in VN."}, "notes": ["The spectrum is that of independent particles, without local fields or spin–orbit coupling. The free electrons' damping isn't calculated, but taken as 0.1 eV. The transitions between bands are smeared by 0.1 eV, and their lifetimes, which would smooth peaks and dips, are left out.", "A reflectance is a flat surface's at normal incidence, and the colour is that of its mirror reflection in daylight. They and ε are means over polarisations. The film is free-standing and has that mean ε, and the sunlight is AM1.5G. The sphere is far smaller than the wavelength, and a value for a range is a mean over photon energy. The dip is the lowest clear local minimum from 390 to 750 nm, and its place is only rough.", "r²SCAN misplaces the f levels of La, so the transitions from or to them are unreliable.", "The lowest plasmon is taken as the first energy at which ε₁ rises through zero with an ε₂ under 2, or under 5 if that zero is sharp. The strongest peak of energy loss can lie far higher. Over 8 eV ε₁ often grazes zero, so the plasmon can be many eV wide, and another zero could have counted. Its energy hasn't been tested against measurement."], "structure": {"cell": {"a": 12.238, "b": 9.223, "c": 8.502, "beta": 133.49}, "sites": [["Ca", "4i", 0.0494, 0, 0.3587], ["Ca", "8j", 0.2458, 0.196, 0.1898], ["La", "4i", 0.452, 0, 0.7549], ["Ir", "4i", 0.2696, 0, 0.8827]], "relaxed_in": "r²SCAN", "starting_structure": "a calculated one from the Alexandria database"}, "values": {"unscreened_plasma_energy_of_free_electrons_eV": 2.09, "least_unscreened_plasma_energy_over_polarisations_eV": 1.72, "polarisation_of_plasmon_and_onset": "in the direction in which the crystal conducts best", "lowest_plasmon_eV": 9.57, "interband_onset_eV": null, "reflectance_percent": {"450 nm": 35, "550 nm": 47, "633 nm": 56, "650 nm": 57}, "permittivity_at_633_nm": {"ε1": -5.0, "ε2": 8.3}, "dip_in_reflectance": {"wavelength_nm": 470, "reflectance_percent": 34}, "interband_ε2": {"0.5 eV": 51, "0.75 eV": 39, "1 eV": 31, "1.25 eV": 22, "1.5 eV": 17, "2 eV": 7.9, "3 eV": 7.5, "5 eV": 4.6}, "plasmonic_quality_−ε1/ε2_at_633_nm": 0.6, "colour_CIELAB": {"L*": 74, "a*": 5, "b*": 14, "C*": 15}, "sunlight_absorbed_by_an_opaque_piece_percent": 44, "daylight_through_a_10_nm_film_percent": 51, "width_of_hyperbolic_range_eV": 0.0, "absorption_of_a_small_sphere_in_water_um2_per_um3": {"400 to 700 nm": 33, "700 to 1350 nm": 7.6}, "mean_interband_ε2_from_800_to_2500_nm": 30}, "ground_state": {"method": "r²SCAN", "program": "dft", "energy_above_hull_meV_per_atom": 14, "magnetic_order": "none"}, "notes_on_the_results": {"notes": ["The free electrons' plasma energy is 2.09 eV (2.3 at 7° from c, 2.2 nearly perpendicular to the bc plane and 1.7 along b). The plasmon is given for light polarised in the direction in which the crystal conducts best. That polarisation's ε₁ first rises through zero at 3.48 eV, but with an ε₂ of 5.1 that is too damped to count as a plasmon. The lowest zero that is sharp, or has little loss, is the plasmon at 9.57 eV.", "Up to 8 eV, the mean ε₂ of the transitions between bands has a local peak of 7.5 at 3.0 eV. For light polarised in the direction in which the crystal conducts best, the ε₂ of the transitions between bands is already over 1 at 0.3 eV, the lowest energy that is looked at, so no onset is given. A clear window, in which it stays under 1 just above the plasmon, is looked for only where the plasmon lies under 5 eV.", "At 633 nm, by axis, ε is −6.7 + 6.1i along b, −5.5 + 10i at 23° from a and −2.7 + 8.9i at 20° from c. Depending on the polarisation, the reflectance runs from 48 to 65%, a contrast of 16 points by the unrounded values.", "Between 0.5 and 5 eV, a small sphere of it in water absorbs with its most prominent peak at 2.36 eV, where its cross-section for each volume is 41 μm² per μm³ and ε is −2.0 + 4.3i for the polarisation that absorbs most. By 5 eV that cross-section has risen further, to 90. The sphere's plasmon needs ε₁ near −3.5 and a small ε₂.", "From 3.48 eV to 4.30 eV, ε₁ is negative for one polarisation and positive for another, and that is the widest of several such stretches. But to count as hyperbolic it has to be larger in size than ε₂ in both, and no such range is 0.05 eV wide. Within that stretch it comes nearest at 4.00 eV, where ε is −1.5 + 5.8i nearly perpendicular to the bc plane and 0.68 + 4.3i along b."]}, "run_times": {"this_property": ["r²SCAN single point with independent-particle optics (10 atoms, 180 k-points, 216 bands, k·p interpolation between the k-points): 87 s on 16 vCPUs (AMD EPYC)."]}}